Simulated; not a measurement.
{"formula": "Li4Ga3Si3O12Br", "space_group": "P-43n", "property": "Raman spectrum", "method": {"name": "harmonic modes at Γ, from force constants, Born charges and Raman tensors by perturbation theory in r²SCAN, with Placzek's formula for a powder's areas at 532 nm and 300 K, off resonance", "program": "The DFT code, with our own scripts for the modes, their symmetries and their areas", "known_error": "In our tests on 40 insulators, half of 110 measured Raman lines were met within 1.4%, and nine in ten within 7%; the line of largest area was the one that is measured strongest in 8 of 10 crystals (whose spectra we took from memory), and no efficiency was set against a measured one."}, "notes": ["Strongest means of largest area. Widths aren't calculated, and a narrow line may stand taller.", "Only a few kinds of bond are examined in naming a mode's motion, so it may also stretch others.", "Polar modes are given at their transverse frequencies, with only the Raman area that is scattered within about 15 cm⁻¹ of those. Their longitudinal and oblique waves scatter at other frequencies, and are left out of the lines, the total and the shares.", "The remaining notes are on the crystal's structure and ground state.", "The gap in r²SCAN is typically 20 to 30% too narrow, by our tests."], "values": {"lines_allowed_by_symmetry": 32, "strongest_line_cm-1": 544, "strongest_line_percent_of_area": 70, "strongest_line_efficiency_1e-9_per_cm_per_sr": 69, "total_efficiency_1e-9_per_cm_per_sr": 100, "lines": [{"frequency_cm-1": 79, "symmetry": "T2", "area_percent_of_strongest": "<1", "kinetic_energy_and_motion": "Br 80%"}, {"frequency_cm-1": 103, "symmetry": "T2", "area_percent_of_strongest": "<1", "kinetic_energy_and_motion": "Ga 46%, O 37%"}, {"frequency_cm-1": 147, "symmetry": "E", "area_percent_of_strongest": "<1", "kinetic_energy_and_motion": "Ga 53%, O 38%"}, {"frequency_cm-1": 148, "symmetry": "T2", "area_percent_of_strongest": "<1", "kinetic_energy_and_motion": "Ga 62%, O 26%"}, {"frequency_cm-1": 173, "symmetry": "T2", "area_percent_of_strongest": 1, "kinetic_energy_and_motion": "O 81%"}, {"frequency_cm-1": 234, "symmetry": "T2", "area_percent_of_strongest": 4, "kinetic_energy_and_motion": "O 64%, Ga 28%"}, {"frequency_cm-1": 258, "symmetry": "T2", "area_percent_of_strongest": "<1", "kinetic_energy_and_motion": "Li 52%, O 30%"}, {"frequency_cm-1": 268, "symmetry": "E", "area_percent_of_strongest": "<1", "kinetic_energy_and_motion": "O 74%, Si 18%; shifts SiO₄ groups"}, {"frequency_cm-1": 270, "symmetry": "A1", "area_percent_of_strongest": 10, "kinetic_energy_and_motion": "O 74%, Li 26%"}, {"frequency_cm-1": 292, "symmetry": "T2", "area_percent_of_strongest": 5, "kinetic_energy_and_motion": "O 51%, Li 31%"}, {"frequency_cm-1": 321, "symmetry": "E", "area_percent_of_strongest": "<1", "kinetic_energy_and_motion": "O 63%, Li 24%"}, {"frequency_cm-1": 328, "symmetry": "T2", "area_percent_of_strongest": "<1", "kinetic_energy_and_motion": "O 37%, Li 26%, Ga 23%"}, {"frequency_cm-1": 353, "symmetry": "A1", "area_percent_of_strongest": 3, "kinetic_energy_and_motion": "Li 71%, O 29%"}, {"frequency_cm-1": 356, "symmetry": "E", "area_percent_of_strongest": "<1", "kinetic_energy_and_motion": "Li 73%, O 20%"}, {"frequency_cm-1": 357, "symmetry": "T2", "area_percent_of_strongest": 1, "kinetic_energy_and_motion": "Li 62%, O 19%"}, {"frequency_cm-1": 377, "symmetry": "T2", "area_percent_of_strongest": "<1", "kinetic_energy_and_motion": "O 39%, Li 33%, Si 20%"}, {"frequency_cm-1": 402, "symmetry": "E", "area_percent_of_strongest": "<1", "kinetic_energy_and_motion": "Li 76%, O 16%"}, {"frequency_cm-1": 419, "symmetry": "T2", "area_percent_of_strongest": 1, "kinetic_energy_and_motion": "Li 62%, O 25%"}, {"frequency_cm-1": 470, "symmetry": "T2", "area_percent_of_strongest": "<1", "kinetic_energy_and_motion": "O 47%, Si 35%; bends SiO₄ groups"}, {"frequency_cm-1": 511, "symmetry": "E", "area_percent_of_strongest": "<1", "kinetic_energy_and_motion": "O 58%, Si 26%; bends SiO₄ groups"}, {"frequency_cm-1": 541, "symmetry": "E", "area_percent_of_strongest": "<1", "kinetic_energy_and_motion": "O 86%"}, {"frequency_cm-1": 544, "symmetry": "A1", "area_percent_of_strongest": 100, "kinetic_energy_and_motion": "O 97%"}, {"frequency_cm-1": 595, "symmetry": "T2", "area_percent_of_strongest": 1, "kinetic_energy_and_motion": "O 78%; bends SiO₄ groups"}, {"frequency_cm-1": 601, "symmetry": "E", "area_percent_of_strongest": "<1", "kinetic_energy_and_motion": "O 84%; bends SiO₄ groups"}, {"frequency_cm-1": 652, "symmetry": "T2", "area_percent_of_strongest": "<1", "kinetic_energy_and_motion": "O 68%, Si 20%; bends SiO₄ groups"}, {"frequency_cm-1": 662, "symmetry": "T2", "area_percent_of_strongest": 4, "kinetic_energy_and_motion": "O 73%; bends SiO₄ groups"}, {"frequency_cm-1": 903, "symmetry": "A1", "area_percent_of_strongest": 2, "kinetic_energy_and_motion": "O 100%; stretches Si–O symmetrically"}, {"frequency_cm-1": 909, "symmetry": "T2", "area_percent_of_strongest": 2, "kinetic_energy_and_motion": "O 65%, Si 35%; stretches Si–O antisymmetrically"}, {"frequency_cm-1": 910, "symmetry": "E", "area_percent_of_strongest": "<1", "kinetic_energy_and_motion": "O 96%; stretches Si–O symmetrically"}, {"frequency_cm-1": 925, "symmetry": "T2", "area_percent_of_strongest": "<1", "kinetic_energy_and_motion": "O 61%, Si 39%; stretches Si–O antisymmetrically"}, {"frequency_cm-1": 940, "symmetry": "T2", "area_percent_of_strongest": 1, "kinetic_energy_and_motion": "O 61%, Si 39%; stretches Si–O antisymmetrically"}, {"frequency_cm-1": 997, "symmetry": "E", "area_percent_of_strongest": "<1", "kinetic_energy_and_motion": "O 63%, Si 35%; stretches Si–O antisymmetrically"}], "optical_modes_by_where_symmetry_allows_them": {"Raman": "4A1 + 10E", "Raman and infrared": "18T2", "neither Raman nor infrared": "6A2 + 17T1"}, "mean_electronic_permittivity": 2.57}, "structure": {"cell": {"a": 8.551}, "sites": [["Li", "8e", 0.1785, 0.1785, 0.1785], ["Ga", "6c", 0.25, 0.5, 0], ["Si", "6d", 0.25, 0, 0.5], ["O", "24i", 0.0967, 0.3725, 0.6464], ["Br", "2a", 0, 0, 0]], "relaxed_in": "r²SCAN", "starting_structure": "a calculated one from the Materials Project"}, "ground_state": {"method": "r²SCAN", "program": "dft", "energy_above_hull_meV_per_atom": 0, "magnetic_order": "none"}, "notes_on_the_results": {"notes": ["In the vibration at 544 cm⁻¹, with the largest move of an atom taken as 0.1 Å, the first-order changes of length include +0.03 Å for Si–O (1.63 Å long), +0.06 Å for Ga–O (1.83 Å long), −0.11 Å for Li–O (1.99 Å long) and +0.05 Å for Li–Br (2.64 Å long).", "A separate calculation of its harmonic spectrum, by frozen waves, found no imaginary mode at its own wavevectors."]}, "run_times": {"this_property": ["r²SCAN DFPT Γ-point phonons, permittivity and Born charges with their ground state (46 atoms, 3×3×3 k-mesh, further k-points of its own for the field's response): 88 s on 16 vCPUs (AMD EPYC).", "r²SCAN DFPT Raman tensors and χ⁽²⁾ with their ground state (46 atoms, 2×2×2 k-mesh, 3×3×3 k-mesh for the density and further k-points of its own for the field's response): 72 s on 16 vCPUs (AMD EPYC).", "Together these used 43 vCPU-minutes."]}}